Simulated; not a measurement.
{"formula": "Nb2Te4O13", "space_group": "P-1", "property": "orbital make-up of the electronic states", "method": {"name": "r²SCAN, with Löwdin's projections of the states", "program": "our DFT code", "known_error": "In our tests on 61 crystals, our DFT code and VASP agreed within 0.05 eV on a centre and 1 point on a share nine times in ten, but another choice of orbitals often changes a share by 10 to 60% of itself, and typically moves a centre by 0.1 eV, or by 0.3 for an early metal's d and 0.7 for a metal's p."}, "notes": ["Our DFT code projects the states on free atoms' orbitals, made orthogonal by Löwdin's method, and our own script averages over energy, so counts and shares are approximate.", "A shell's centre is the mean energy of the middle 80% of its filled states, over all its element's atoms, and its marks are the means around their 10% and 90% points. Its count includes its share of the bonds, so a formally empty shell has one too.", "What a shell has below the lowest energy that is counted, as in the 2s bands of N, O and F, is left out, so its count can be short.", "Energies are from the valence-band top, and states are counted down to −12 eV, or −17 for Te 5s. A shell may have gaps between its marks, so its centre is a mean and needn't be a level. Weight in a distant band can pull a mark far out, and the centre too.", "The shares of the highest filled and the lowest empty state are means over any states that are degenerate with them. Those within 0.3 eV can differ, since a flatter band nearby can outweigh that state.", "The rest of the states lies in shells that aren't named, such as most elements' outer s, or in no orbital, as between the atoms. Most metals' empty p shells aren't projected on, so their neighbours' counts and shares take in part of that weight.", "These states are calculated without spin–orbit coupling, which would split Te 5p.", "The remaining notes are on the crystal's structure and ground state.", "In a wide-gap oxide of Ti, V, Nb, Ta, Mo or W, the gap in r²SCAN is typically 0 to 15% below the measured edge of absorption, by our tests."], "values": {"filled_shells": {"Nb 4d": {"electrons_per_atom": 2.5, "centre_eV": -4.07, "lower_mark_eV": -6.4, "upper_mark_eV": -2.1}, "Te 5s": {"electrons_per_atom": 1.4, "centre_eV": -8.02, "lower_mark_eV": -10.6, "upper_mark_eV": -0.9}, "Te 5p": {"electrons_per_atom": 1.8, "centre_eV": -4.42, "lower_mark_eV": -6.2, "upper_mark_eV": -1.3}, "O 2p": {"electrons_per_atom": 4.9, "centre_eV": -2.8, "lower_mark_eV": -6.0, "upper_mark_eV": -0.9}}, "shares_within_0.3_eV_of_the_valence_band_top_percent": {"O 2p": 72, "Te 5s": 13, "Te 5p": 12, "Nb 4d": 1, "the rest": 3}, "shares_within_0.3_eV_of_the_conduction_band_bottom_percent": {"Nb 4d": 62, "Te 5p": 16, "O 2p": 15, "the rest": 6}, "shares_of_the_highest_filled_state_percent": {"O 2p": 70, "Te 5s": 14, "Te 5p": 13, "Nb 4d": 1, "the rest": 3}, "shares_of_the_lowest_empty_state_percent": {"Nb 4d": 69, "Te 5p": 14, "O 2p": 11, "the rest": 5}}, "structure": {"cell": {"a": 7.586, "b": 12.783, "c": 12.829, "alpha": 115.98, "beta": 90.2, "gamma": 90.25}, "sites": [["Nb", "2i", 0.1051, 0.2815, 0.4652], ["Nb", "2i", 0.1426, 0.7991, 0.9626], ["Nb", "2i", 0.3577, 0.2076, 0.0486], ["Nb", "2i", 0.3943, 0.7028, 0.5269], ["Te", "2i", 0.0505, 0.2353, 0.7122], ["Te", "2i", 0.1223, 0.4677, 0.2988], ["Te", "2i", 0.1281, 0.9859, 0.7988], ["Te", "2i", 0.2006, 0.5469, 0.0101], ["Te", "2i", 0.2875, 0.9468, 0.4813], ["Te", "2i", 0.3747, 0.5523, 0.724], ["Te", "2i", 0.3786, 0.0504, 0.2412], ["Te", "2i", 0.473, 0.2675, 0.8097], ["O", "2i", 0.0397, 0.5098, 0.1004], ["O", "2i", 0.0579, 0.424, 0.6212], ["O", "2i", 0.0631, 0.9286, 0.1102], ["O", "2i", 0.1056, 0.3826, 0.3856], ["O", "2i", 0.1125, 0.8791, 0.8687], ["O", "2i", 0.1255, 0.8994, 0.3511], ["O", "2i", 0.1258, 0.2454, 0.0712], ["O", "2i", 0.1281, 0.7536, 0.561], ["O", "2i", 0.1345, 0.1909, 0.5587], ["O", "2i", 0.1343, 0.7029, 0.0576], ["O", "2i", 0.1891, 0.1427, 0.3301], ["O", "2i", 0.1903, 0.641, 0.8234], ["O", "2i", 0.1916, 0.1393, 0.7529], ["O", "2i", 0.2911, 0.3409, 0.768], ["O", "2i", 0.3129, 0.5637, 0.3861], ["O", "2i", 0.3203, 0.0641, 0.8979], ["O", "2i", 0.3522, 0.6158, 0.6189], ["O", "2i", 0.3668, 0.1177, 0.136], ["O", "2i", 0.3731, 0.3295, 0.5016], ["O", "2i", 0.3736, 0.5991, 0.1476], ["O", "2i", 0.3811, 0.7946, 0.4333], ["O", "2i", 0.3759, 0.8316, 0.9937], ["O", "2i", 0.396, 0.3086, 0.9623], ["O", "2i", 0.4337, 0.8496, 0.6748], ["O", "2i", 0.4373, 0.3495, 0.1906], ["O", "2i", 0.4456, 0.9986, 0.4022]], "relaxed_in": "r²SCAN", "starting_structure": "a measured one from the Crystallography Open Database"}, "ground_state": {"method": "r²SCAN", "program": "our DFT code", "energy_above_hull_meV_per_atom": 0, "magnetic_order": "none"}, "run_times": {"this_property": ["Our DFT code, r²SCAN single point with density of states (76 atoms, 36 k-points, 200-point k-mesh for the density of states): 12 min on 16 vCPUs (AMD EPYC)."]}}